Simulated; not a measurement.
{"series": "HI* → H* + I* on Al₃Sc(111)", "what_changes": "the layer that covers the face", "about": "These values are gathered from the members' own records, and the series may have further members that aren't given here. A pair of members is compared in the methods that have both. The methods disagree on it if two put it in opposite orders, each by more than any stated margin, and it's otherwise too close to tell if one is within that margin. Signs are counted likewise. A percentage is null where the mean size is within the margin. Agreement between methods doesn't show that they're right.", "quantities": [{"quantity": "the top above the free molecule, in eV", "methods_and_checks": ["Plane-wave PAW DFT. rev-vdW-DF2 made the structures and vibrations, from starts that learned potentials proposed, and r²SCAN+rVV10, optB88-vdW and RPBE are single points on those structures. optB88-vdW is close kin to rev-vdW-DF2, so their agreement shows little. RPBE has no dispersion, so it binds large fragments too weakly, to the slab and to each other. A star marks what is adsorbed. Energies are electronic, with no zero-point energy unless they say so. PET-MAD ran with D3 dispersion. A covered cell keeps its whole layer, and no barrier to getting through that is counted. Against 15 barriers of small molecules on Ru, Rh, Ir and NiAl, derived from measurements (three are those of functionals that match molecular beams, one of them RPBE), the mean absolute error was 0.41 eV (46% of the mean size) in rev-vdW-DF2, 0.50 (55%) in r²SCAN+rVV10, 0.35 (39%) in optB88-vdW and 0.16 (18%) in RPBE. On average rev-vdW-DF2 put the 7 from the gas 0.56 eV (77%) too low, the 5 splittings on the surface 0.29 eV (31%) too low and the 3 recombinations 0.28 eV (22%) too high. In rev-vdW-DF2, 29 differences between them of over 0.2 eV (0.87 on average) were 58% off, and 86% had the right sign. So rev-vdW-DF2 missed our pass mark (0.2 eV and 25%, with differences under 50% off and 85% right in sign). RPBE met it. Trends between faces are barely tested. No measured case had a halogen, a precursor or a large ligand, or was on Mo or a silicide. That check is of clean faces. Among spectators only two values were checked, water's binding among O on Ru and CO's barrier to burning among O on Rh (with 0.44 of a layer, against the measured 0.5), and the mean absolute error was 0.18 eV (20% of the mean size) in rev-vdW-DF2, 0.33 (37%) in r²SCAN+rVV10, 0.18 (21%) in optB88-vdW and 0.27 (30%) in RPBE. These are too few for a pass."], "members": [{"member": "none", "note": "The saddle's mode hardly changes the reacting I–H distance, so it's mainly another motion, such as a turn, a slide or an approach to the slab.", "rev-vdW-DF2": -0.43, "r²SCAN+rVV10": -0.43, "optB88-vdW": -0.45, "RPBE": -0.01}, {"member": "I*, 7 in the cell, or 6.0 a nm²", "rev-vdW-DF2": -0.08, "r²SCAN+rVV10": -0.11, "optB88-vdW": -0.06, "RPBE": 0.7}], "agreement": {"margin": 0.05, "all methods but RPBE": {"on_each_member's_sign": {"agree": 2, "disagree": 0}, "on_each_pair's_order": {"agree": 1, "disagree": 0}}, "all methods": {"on_each_member's_sign": {"agree": 0, "disagree": 1, "too_close_to_tell": 1}, "on_each_pair's_order": {"agree": 1, "disagree": 0}}, "r²SCAN+rVV10 against rev-vdW-DF2": {"on_each_member's_sign": {"agree": 2, "disagree": 0}, "on_each_pair's_order": {"agree": 1, "disagree": 0}, "mean_difference": -0.015, "mean_absolute_difference_as_percent_of_the_mean_size": 5.9, "mean_absolute_difference_in_changes_between_members_as_percent_of_their_mean_size": 8.6}, "optB88-vdW against rev-vdW-DF2": {"on_each_member's_sign": {"agree": 2, "disagree": 0}, "on_each_pair's_order": {"agree": 1, "disagree": 0}, "mean_difference": 0.0, "mean_absolute_difference_as_percent_of_the_mean_size": 7.8, "mean_absolute_difference_in_changes_between_members_as_percent_of_their_mean_size": 11.4}, "RPBE against rev-vdW-DF2": {"on_each_member's_sign": {"agree": 0, "disagree": 1, "too_close_to_tell": 1}, "on_each_pair's_order": {"agree": 1, "disagree": 0}, "mean_difference": 0.6, "mean_absolute_difference_as_percent_of_the_mean_size": 235.3, "mean_absolute_difference_in_changes_between_members_as_percent_of_their_mean_size": 102.9}}}]}